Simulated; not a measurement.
{"formula": "ReP4", "space_group": "Pbca", "property": "elastic stiffness", "method": {"name": "r²SCAN, from the stresses under strains of about 1% with the atoms relaxed, at 0 K", "program": "dft", "known_error": "In our tests of r²SCAN on semiconductors and insulators without moments, the bulk modulus was typically 6% from the measured one (167 crystals), and the shear modulus 4%, mostly too high (57)."}, "notes": ["The constants are the independent ones, in Voigt's notation, with x along a and y in the plane of a and b.", "The first three moduli are a polycrystal's, as Hill's means of Reuss's and Voigt's bounds, and they give the sound speeds and the Debye temperature. The hydrostatic bulk modulus is a single crystal's, in the limit of zero pressure. The minimum conductivity is Cahill's estimate of what vibrations alone would carry in the same solid fully disordered, at high temperature, and isn't the crystal's.", "An elastically stable crystal can still have unstable vibrations.", "The values leave out spin–orbit coupling."], "values": {"bulk_modulus_GPa": 164, "shear_modulus_GPa": 126, "young_modulus_GPa": 302, "poisson_ratio": 0.19, "elastically_stable": true, "elastic_constants_GPa": {"C11": 347, "C12": 68.8, "C13": 52.3, "C22": 301, "C23": 124, "C33": 345, "C44": 185, "C55": 95.9, "C66": 123}, "density_g_per_cm3": 6.54, "hydrostatic_bulk_modulus_GPa": 164, "bulk_modulus_bounds_GPa": [164, 165], "shear_modulus_bounds_GPa": [122, 131], "universal_anisotropy_index": 0.34, "bulk_over_shear_modulus": 1.3, "young_moduli_along_x_y_z_GPa": [329, 249, 292], "linear_compressibilities_along_x_y_z_per_TPa": [2.2, 2.07, 1.82], "longitudinal_sound_speed_km_per_s": 7.14, "transverse_sound_speed_km_per_s": 4.4, "mean_sound_speed_km_per_s": 4.85, "debye_temperature_K": 576, "minimum_lattice_thermal_conductivity_W_per_m_K": 1.4}, "measured": ["Measured: density 6.6 g/cm³ (orthorhombic, 298 K, X-ray density)."], "structure": {"cell": {"a": 6.252, "b": 9.267, "c": 10.877}, "sites": [["Re", "8c", 0.1219, 0.1095, 0.0757], ["P", "8c", 0.0007, 0.2086, 0.4303], ["P", "8c", 0.0618, 0.2169, 0.7355], ["P", "8c", 0.1885, 0.5524, 0.7381], ["P", "8c", 0.2435, 0.5435, 0.4185]], "relaxed_in": "r²SCAN", "starting_structure": "a calculated one from the Materials Project"}, "ground_state": {"method": "r²SCAN", "program": "dft", "energy_above_hull_meV_per_atom": 0, "magnetic_order": "none"}, "notes_on_the_results": {"notes": ["The remaining notes are on the crystal's structure and ground state.", "At its size, the gap in r²SCAN is typically 20 to 40% too narrow, by our tests, and can be under half the real one."]}, "run_times": {"this_property": ["r²SCAN relaxation in a fixed cell for the elastic constants, 6 runs (40 atoms, 90 k-points): from 54 s to 91 s (both of those: 5 steps) on 16 vCPUs, summing to 7.0 min."]}}